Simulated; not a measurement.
{"formula": "Cr2CoIr", "space_group": "Pmm2", "property": "electric field gradients and quadrupole couplings", "method": {"name": "r²SCAN", "program": "dft", "known_error": "These runs use the DFT code's usual PAW data, as the ground state did."}, "notes": ["The gradients are for atoms at rest. Vzz is the tensor's principal value of largest size. A coupling is the size of eQVzz/h, for the isotope's tabulated quadrupole moment Q (Stone, IAEA, INDC(NDS)-0833, 2021). A site's number counts its element's sites in the structure's order.", "Spin–orbit coupling is left out, which can move the gradients at and beside Ir. In our tests it moved some heavy elements' by next to nothing, and Bi's in Bi₂Se₃ by over half.", "The gradients are those of the magnetic state, whose order, uneven filling of the orbitals or slight distortion can give a site a gradient or an asymmetry that the structure's symmetry forbids. Where it makes a site's atoms differ, the largest is given. An NQR line leaves out the hyperfine field of that order, which would split it.", "The remaining notes are on the crystal's structure and ground state.", "r²SCAN puts the magnetic metals Cr, Fe and Co too low in energy beside many of their compounds, so one that has been made can seem unstable, most of all where that element is among its competing phases.", "r²SCAN can give a metal moments that are too large, or that the real one lacks, and can choose the wrong order.", "r²SCAN's large moments on Cr made several metals' volumes over 5% too large in our tests."], "caution": "Some of these results are doubtful; see the notes after them.", "structure": {"cell": {"a": 2.693, "b": 4.196, "c": 4.544}, "sites": [["Cr", "1a", 0, 0, 0], ["Cr", "1b", 0, 0.5, 0.343], ["Co", "1c", 0.5, 0, 0.4918], ["Ir", "1d", 0.5, 0.5, 0.8348]], "relaxed_in": "r²SCAN", "starting_structure": "a calculated one from the Alexandria database"}, "values": {"sites": {"Cr1": {"Vzz_1e21_V_per_m2": -1.9, "asymmetry": 0.77, "isotope": "53Cr", "quadrupole_coupling_size_MHz": 6.88, "highest_NQR_line_MHz": 3.76}, "Cr2": {"Vzz_1e21_V_per_m2": -2.22, "asymmetry": 0.67, "isotope": "53Cr", "quadrupole_coupling_size_MHz": 8.07, "highest_NQR_line_MHz": 4.33}, "Co": {"Vzz_1e21_V_per_m2": 1.92, "asymmetry": 0.58, "isotope": "59Co", "quadrupole_coupling_size_MHz": 19.5, "highest_NQR_line_MHz": 4.04}, "Ir": {"Vzz_1e21_V_per_m2": -9.35, "asymmetry": 0.9, "Vzz_axis": "at 65° to its shortest bond (to Cr)", "isotope": "191Ir", "quadrupole_coupling_size_MHz": 185, "highest_NQR_line_MHz": 104}}}, "ground_state": {"method": "r²SCAN", "program": "dft", "energy_above_hull_meV_per_atom": 139, "magnetic_order": "antiferromagnetic"}, "notes_on_the_results": {"notes": ["By Löwdin's projections in the DFT code, Ir's d orbitals hold 8.02 electrons, and dxy + dx²−y² − (dxz + dyz)/2 − dz² is +0.06, with z along the axis of Vzz. These counts move charge from anions to cations, so they compare only between sites with like neighbours, and to about 0.03 electron. A positive imbalance makes Vzz more positive, but uneven p orbitals, which aren't counted, often outweigh it.", "The gradient at Ir is less sure than the known error says.", "At Cr1, Cr2 and Co, a coarser mesh of k-points may change the gradient by up to a quarter, or by 0.04 × 10²¹ V/m² where it is small.", "Where the asymmetry is near 1, Vzz's sign and axis say little.", "The remaining notes are on the crystal's structure and ground state.", "In its magnetic order, a distortion strains the crystal by up to 0.3% and shifts atoms by up to 0.04 Å, which is averaged out in the structure that is given."]}, "run_times": {"this_property": ["r²SCAN single point with electric field gradients (8 atoms, 3,780 k-points, spin-polarised): 1.9 min on 16 vCPUs (Intel Xeon).", "r²SCAN single point with electric field gradients on a coarser k-mesh as a check (8 atoms, 1,872 k-points, spin-polarised): 2.5 min on 16 vCPUs (Intel Xeon).", "r²SCAN single point (8 atoms, 2,048 k-points, spin-polarised): 3.5 min on 16 vCPUs (Intel Xeon).", "Together these used 2.1 vCPU-hours."]}}